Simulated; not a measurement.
{"formula": "Sc5AuAl4", "space_group": "P4/mmm", "property": "Mössbauer parameters", "of": {"nucleus": "197Au"}, "method": {"name": "r²SCAN", "program": "dft", "known_error": "Those of linear gold(I) were 11 to 38% too small, and those of square-planar gold(III) up to 1.9 mm/s off, most of all where the measured one is near zero."}, "notes": ["Spin–orbit coupling is left out, which can move the gradients at and beside Au. In our tests it moved some heavy elements' by next to nothing, and Bi's in Bi₂Se₃ by over half.", "The line was fitted to shifts from −1.47 to +2.45 mm/s, so one outside that range may be further off."], "structure": {"cell": {"a": 3.396, "c": 16.721}, "sites": [["Sc", "1a", 0, 0, 0], ["Sc", "2g", 0, 0, 0.1991], ["Sc", "2g", 0, 0, 0.4014], ["Au", "1d", 0.5, 0.5, 0.5], ["Al", "2h", 0.5, 0.5, 0.0994], ["Al", "2h", 0.5, 0.5, 0.2983]], "relaxed_in": "r²SCAN", "starting_structure": "a calculated one from the Alexandria database"}, "values": {"sites": {"Au": {"isomer_shift_mm_per_s": null, "quadrupole_splitting_mm_per_s": -0.48, "Vzz_1e21_V_per_m2": -4.5, "asymmetry": 0, "Vzz_axis": "along c"}}}, "ground_state": {"method": "r²SCAN", "program": "dft", "energy_above_hull_meV_per_atom": 26, "magnetic_order": "none"}, "notes_on_the_results": {"notes": ["The parameters are for atoms at rest. Velocities are for the γ ray of 77.3 keV. The splitting has the sign of eQVzz, for the ground level's tabulated quadrupole moment Q of +547 mb (Stone, IAEA, INDC(NDS)-0833, 2021).", "At Au the isomer shift comes out as +5.38 mm/s.", "By Löwdin's projections in the DFT code, Au's d orbitals hold 9.57 electrons, and dxy + dx²−y² − (dxz + dyz)/2 − dz² is +0.01, with z along the axis of Vzz. These counts move charge from anions to cations, so they compare only between sites with like neighbours, and to about 0.03 electron. A positive imbalance makes Vzz more positive, but uneven p orbitals, which aren't counted, often outweigh it.", "The isomer shift is against a source in Pt, from the density at the nucleus by a straight line that is fitted to the measured shifts of 12 sites. It misses those by nearly a fifth of their range, so the shift isn't given as a value."]}, "run_times": {"this_property": ["r²SCAN single point with electric field gradients (10 atoms, 2,028 k-points): 1.9 min on 4 vCPUs (Intel Xeon).", "r²SCAN single point with electric field gradients on a coarser k-mesh as a check (10 atoms, 1,014 k-points): 64 s on 4 vCPUs (Intel Xeon).", "r²SCAN single point (10 atoms, 484 k-points): 18 s on 4 vCPUs (AMD EPYC).", "Together these used 13 vCPU-minutes."]}}